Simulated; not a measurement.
{"formula": "V6MoIr", "space_group": "Amm2", "property": "relaxed structure and formation energy", "method": {"name": "r²SCAN", "program": "dft", "known_error": "On alloys and other crystals with few anions or none in our tests, it missed measured formation enthalpies by 0.05 eV per atom and volumes by 1.5% on average. Its competing phases and elements may have used one too. Put on one zero, their energies agreed within 0.13 meV per atom in nine of ten, but about one magnetic run in fifty ended in another state."}, "notes": ["A learned potential took the relaxation's first steps, and DFT finished it. No distortion of lower symmetry was looked for, except any that an order of spins or orbitals brings, so the crystal may be unstable against one.", "The values with spin–orbit coupling rest on a further run, with no atom moved. All the others leave it out.", "The hull is built from a list of measured and predicted phases of these elements, in the same method. Most of those were relaxed by a learned potential and then loosely by DFT, which in a few left the potential's cell as it was.", "In our tests the cohesive energies of 22 transition metals missed by 0.4 eV per atom on average, and a compound carries its elements' errors in proportion.", "The states at the Fermi level are averaged over about 0.1 eV.", "A label such as V1 counts that element's sites, in the structure's order.", "The formation energy is relative to bcc V, bcc Mo and fcc Ir.", "Our list of phases has no other structure of this formula, so none was compared."], "structure": {"cell": {"a": 4.232, "b": 6.012, "c": 8.483}, "sites": [["V", "2a", 0, 0, 0], ["V", "2b", 0.5, 0, 0.2436], ["V", "4d", 0, 0.2439, 0.247], ["V", "4e", 0.5, 0.2482, 0.997], ["Mo", "2a", 0, 0, 0.4964], ["Ir", "2b", 0.5, 0, 0.7502]], "relaxed_in": "r²SCAN", "before_relaxation": {"source": "a guess, made by putting other elements into another crystal's structure, and relaxing or resizing it with learned potentials", "space_group": "Amm2", "cell": {"a": 4.244, "b": 6.004, "c": 8.489}, "sites": [["V", "2a", 0, 0, 0], ["V", "2b", 0.5, 0, 0.2422], ["V", "4d", 0, 0.2435, 0.2462], ["V", "4e", 0.5, 0.2482, 0.9965], ["Mo", "2a", 0, 0, 0.4949], ["Ir", "2b", 0.5, 0, 0.7497]]}}, "values": {"formation_energy_eV_per_atom": -0.326, "energy_above_hull_meV_per_atom": 4, "cohesive_energy_eV_per_atom": 5.42, "band_gap_eV": 0.0, "states_at_fermi_level_per_eV_per_atom": 0.77, "unenhanced_sommerfeld_coefficient_mJ_per_K2_per_mol_of_atoms": 1.81, "density_g_per_cm3": 9.14, "volume_Å3_per_atom": 13.49, "magnetic_order": "none", "formation_energy_with_spin_orbit_eV_per_atom": -0.329, "band_gap_with_spin_orbit_eV": 0.0, "states_at_fermi_level_with_spin_orbit_per_eV_per_atom": 0.76, "dimensions_of_bonding": 3, "is_polar": true, "nearest_neighbours_Å": {"V–V": 2.56, "V–Ir": 2.57, "V–Mo": 2.57}, "neighbours": {"V1": "10 V at 2.56 to 2.96 Å, 2 Ir at 2.99 Å and 2 Mo at 3.01 Å", "V2": "10 V (6 at 2.57, 2 at 2.63 and 2 at 2.96 Å), 2 Ir at 3.01 Å and 2 Mo at 3.01 Å", "V3": "10 V at 2.56 to 3.08 Å, 2 Mo at 2.57 and 2.63 Å and 2 Ir at 2.62 Å", "V4": "10 V (4 at 2.57 to 2.63 and 6 at 2.98 to 3.03 Å), 2 Ir at 2.57 and 2.63 Å and 2 Mo at 2.60 Å", "Mo": "12 V (8 at 2.57 to 2.63 and 4 at 3.01 Å) and 2 Ir at 3.02 Å", "Ir": "12 V (8 at 2.57 to 2.63 and 4 at 2.99 to 3.01 Å) and 2 Mo at 3.02 Å"}, "lowest_mixture_of_other_formulas": [{"formula": "V7Ir", "space_group": "I4/mmm", "share_of_atoms": 0.375, "formation_energy_eV_per_atom": -0.31, "structure_is_from": "Alexandria"}, {"formula": "V3Ir", "space_group": "Pm-3n", "share_of_atoms": 0.312, "formation_energy_eV_per_atom": -0.563, "structure_is_from": "the Materials Project"}, {"formula": "V3Mo2", "space_group": "R-3m", "share_of_atoms": 0.312, "formation_energy_eV_per_atom": -0.121, "structure_is_by_analogy": true}], "energy_above_that_mixture_meV_per_atom": 4}, "notes_on_the_results": {"notes": ["The relaxed crystal is itself among the listed phases, one built by analogy with a form of V₆MoAl.", "No lower state came from starting with parallel or opposed spins. The first, coarse run had moments, which died in the relaxation."]}, "run_times": {"relaxation_and_ground_state": ["The learned potential PET-OMat, first guess at the structure, which DFT may not use (8 atoms): 11 s on 4 vCPUs (Intel Xeon).", "r²SCAN single point, 16 runs (8 atoms): from 15 s (288 k-points, light settings) to 34 s (768 k-points) on 4 vCPUs (AMD EPYC), summing to 7.1 min.", "r²SCAN single point, 4 runs (16 atoms, spin-polarised, light settings): from 22 s (144 k-points) to 33 s (180 k-points) on 16 vCPUs, summing to 1.8 min.", "r²SCAN relaxation, 3 runs (8 atoms): from 20 s (768 k-points, 5 steps) to 24 s (360 k-points, spin-polarised, 6 steps) on 16 vCPUs (AMD EPYC), summing to 67 s.", "r²SCAN single point with band energies (8 atoms, 420 k-points, bands at 346 k-points): 16 s on 16 vCPUs (AMD EPYC).", "r²SCAN single point with density of states (8 atoms, 216 k-points, 1,728-point k-mesh for the density of states): 10 s on 16 vCPUs (AMD EPYC).", "r²SCAN+SOC single point with density of states (8 atoms, 216 k-points, 1,728-point k-mesh for the density of states): 36 s on 16 vCPUs (AMD EPYC).", "Together these used 92 vCPU-minutes."]}}